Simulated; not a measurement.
{"formula": "MnBr2·4H2O", "space_group": "P2_1/c", "property": "refractive index and optical absorption", "method": {"name": "r²SCAN+U+rVV10 by independent particles, moved to HSE06's gap, without excitons, local fields, phonons or spin–orbit coupling", "program": "dft", "known_error": "We have no test on magnets, and in our tests on 54 other crystals with direct gaps over 1.2 eV, it missed the refractive index measured below the gap by 3% on average."}, "notes": ["In a magnet one shift for all transitions is crude, and those within an ion's own shell, which colour many such crystals, are missing.", "The onsets share the error of HSE06's gap. We have no test on such salts of divalent manganese, and in our tests on ten ionic halides without moments, to which it gave 4 to 6 eV, HSE06 was 1.1 to 2.6 eV narrower than the measured band gap.", "The remaining notes are on the crystal's structure and ground state.", "In our tests on oxides of divalent Mn or Ni, the gap in r²SCAN with a U was mostly too narrow, by up to 1.8 eV.", "r²SCAN+U+rVV10 can choose the wrong magnetic order, or give one to a crystal that really has none."], "caution": "The crystal's structure or ground state is in some doubt; see the notes after the results.", "structure": {"cell": {"a": 6.191, "b": 9.552, "c": 12.159, "beta": 110.38}, "sites": [["Mn", "4e", 0.2524, 0.1602, 0.2384], ["O", "4e", 0.0414, 0.6134, 0.1994], ["O", "4e", 0.1681, 0.5326, 0.6402], ["O", "4e", 0.4769, 0.7235, 0.3309], ["O", "4e", 0.4875, 0.0211, 0.3666], ["H", "4e", 0.0089, 0.6495, 0.1195], ["H", "4e", 0.0134, 0.5696, 0.6024], ["H", "4e", 0.0617, 0.513, 0.1906], ["H", "4e", 0.2714, 0.5786, 0.6068], ["H", "4e", 0.3209, 0.6878, 0.2888], ["H", "4e", 0.3795, 0.5463, 0.0658], ["H", "4e", 0.4881, 0.1956, 0.087], ["H", "4e", 0.4904, 0.5798, 0.8539], ["Br", "4e", 0.0363, 0.6902, 0.9375], ["Br", "4e", 0.3549, 0.1349, 0.8923]], "relaxed_in": "r²SCAN+U+rVV10 (U = 1.7 eV on Mn)", "starting_structure": "a calculated one from the Materials Project"}, "values": {"refractive_index_at_long_wavelengths": 1.68, "electronic_permittivity": 2.81, "refractive_index_at_589_nm": 1.7, "refractive_index_at_589_nm_by_polarisation": {"at 17° from a": 1.67, "along b": 1.69, "at 37° from c": 1.74}, "birefringence_at_long_wavelengths": 0.061, "birefringence_at_589_nm": 0.066, "abbe_number": 42, "onset_of_direct_absorption_at_1_per_μm_eV": 5.57, "onset_above_band_gap_eV": 0.61, "onset_of_direct_absorption_at_10_per_μm_eV": 6.31, "direct_absorption_at_589_nm_per_μm": 0, "efficiency_of_an_ideal_solar_cell_0.5_μm_thick_by_direct_absorption_percent": 0.0}, "ground_state": {"method": "r²SCAN+U+rVV10", "program": "dft", "energy_above_hull_meV_per_atom": 0, "magnetic_order": "antiferromagnetic", "kind_of_order_is_decided_in_this_method": false}, "notes_on_the_results": {"notes": ["Every transition is moved up by 0.85 eV, which makes the least direct gap 5.00 eV, as in HSE06. The band gap in HSE06 is 4.96 eV, and without phonons nothing is absorbed between the two.", "The transition across r²SCAN+U+rVV10's least direct gap, at Γ, is weak: its Kane energy 2|p|²/m is 0.29 eV, as a mean over polarisations. That is summed over the 2 transitions within about 0.03 eV of the lowest. The first transition at that point whose mean Kane energy is 1 eV or more lies 0.65 eV higher.", "Direct absorption that is under 1 per μm, but can still matter in a thick piece, begins at the least direct gap of 5.00 eV.", "Some polarisation reaches 1 per μm at 5.21 eV, and at 5.78 eV all of them do, a spread of 0.57 eV. The first polarisation lies at 33° from c and the last at 33° from c, 66° apart.", "Up to 12 eV, the mean ε₂, smoothed by 0.1 eV, has a peak of 3.6 at 9.7 eV.", "The remaining notes are on the crystal's structure and ground state.", "The magnetic order is undecided, since the lowest states are too close to rank with confidence.", "The gap depends on the order: in r²SCAN+U+rVV10 and on the same k-points, another state, with a net moment of 2.5 μB per formula unit, has a gap that is 0.22 eV narrower."]}, "run_times": {"this_property": ["HSE06 single point with band energies (60 atoms, 12 k-points, bands at 6 k-points, spin-polarised): 44 s on 32 vCPUs (AMD EPYC).", "r²SCAN+U+rVV10 single point with independent-particle optics (60 atoms, 60 k-points, 30-point k-mesh for the optics, 298 bands, k·p interpolation between the k-points, spin-polarised): 2.6 min on 16 vCPUs (AMD EPYC).", "r²SCAN+U+rVV10 single point with independent-particle optics (60 atoms, 60 k-points, 1 k-point for the optics, 115 empty bands, spin-polarised): 2.5 min on 16 vCPUs (AMD EPYC).", "Together these used 1.8 vCPU-hours."]}}